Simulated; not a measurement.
{"formula": "MnNiCuGa", "space_group": "F-43m", "property": "optical response and colour of a metal", "method": {"name": "r²SCAN", "program": "dft", "known_error": "In our tests on 21 metals, its reflectance near 633 nm missed the measured one by 4 percentage points in the median, but by 19 to 28 in copper, TiN and AuAl₂, and in an earlier test by 38 in VN."}, "notes": ["The spectrum is that of independent particles, without local fields or spin–orbit coupling. The free electrons' damping isn't calculated, but taken as 0.1 eV. The transitions between bands are smeared by 0.1 eV, and their lifetimes, which would smooth peaks and dips, are left out.", "A reflectance is a flat surface's at normal incidence, and the colour is that of its mirror reflection in daylight. They and ε are means over polarisations. The film is free-standing and has that mean ε, and the sunlight is AM1.5G. The sphere is far smaller than the wavelength, and a value for a range is a mean over photon energy. The dip is the lowest clear local minimum from 390 to 750 nm, and its place is only rough.", "r²SCAN puts the filled d bands of Cu too high, so any transitions from them begin too low, in a true metal by some tenths of an eV. These are the figures of the magnetic order that is given, and can change much with that order. The plasma energy and colour can be far off if the moments are false.", "The lowest plasmon is taken as the first energy at which ε₁ rises through zero with an ε₂ under 2, or under 5 if that zero is sharp. The strongest peak of energy loss can lie far higher. Over 8 eV ε₁ often grazes zero, so the plasmon can be many eV wide, and another zero could have counted. Its energy hasn't been tested against measurement.", "The remaining notes are on the crystal's structure and ground state.", "r²SCAN can give a metal moments that are too large, or that the real one lacks, and can choose the wrong order."], "structure": {"cell": {"a": 5.835}, "sites": [["Mn", "4a", 0, 0, 0], ["Ni", "4c", 0.25, 0.25, 0.25], ["Cu", "4d", 0.75, 0.75, 0.75], ["Ga", "4b", 0.5, 0.5, 0.5]], "relaxed_in": "r²SCAN", "starting_structure": "a calculated one from the Open Quantum Materials Database"}, "values": {"unscreened_plasma_energy_of_free_electrons_eV": 6.81, "lowest_plasmon_eV": 14.92, "interband_onset_eV": null, "reflectance_percent": {"450 nm": 44, "550 nm": 46, "633 nm": 51, "650 nm": 52}, "permittivity_at_633_nm": {"ε1": -3.2, "ε2": 12}, "dip_in_reflectance": {"wavelength_nm": 400, "reflectance_percent": 37}, "interband_ε2": {"0.5 eV": 24, "0.75 eV": 17, "1 eV": 8.6, "1.25 eV": 16, "1.5 eV": 11, "2 eV": 11, "3 eV": 9.2, "5 eV": 7.5}, "plasmonic_quality_−ε1/ε2_at_633_nm": 0.28, "colour_CIELAB": {"L*": 74, "a*": 5, "b*": 5, "C*": 7}, "sunlight_absorbed_by_an_opaque_piece_percent": 37, "daylight_through_a_10_nm_film_percent": 39, "absorption_of_a_small_sphere_in_water_um2_per_um3": {"400 to 700 nm": 22, "700 to 1350 nm": 6.9}, "mean_interband_ε2_from_800_to_2500_nm": 14}, "ground_state": {"method": "r²SCAN", "program": "dft", "energy_above_hull_meV_per_atom": 41, "magnetic_order": "ferromagnetic"}, "notes_on_the_results": {"notes": ["The mean ε₁ first rises through zero at 2.39 eV, but with an ε₂ of 9.4 that is too damped to count as a plasmon. The lowest zero that is sharp, or has little loss, is the plasmon at 14.92 eV.", "Up to 8 eV, the mean ε₂ of the transitions between bands has local peaks of 17 at 1.3 eV and 13 at 3.8 eV. It is already over 1 at 0.3 eV, the lowest energy that is looked at, so no onset is given. A clear window, in which it stays under 1 just above the plasmon, is looked for only where the plasmon lies under 5 eV.", "Between 0.5 and 5 eV, a small sphere of it in water absorbs with its most prominent peak at 2.32 eV, where its cross-section for each volume is 24 μm² per μm³ and ε is −0.96 + 9.5i. By 5 eV that cross-section has risen further, to 64. The sphere's plasmon needs ε₁ near −3.5 and a small ε₂."]}, "run_times": {"this_property": ["r²SCAN single point with independent-particle optics (4 atoms, 16×16×16 k-mesh, 63 bands, k·p interpolation between the k-points, spin-polarised): 77 s on 4 vCPUs (Intel Xeon)."]}}